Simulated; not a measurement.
{"material": "amorphous Si₆₃La₂₀Ca₁₇ oxynitride with 55% N", "family": "silicate glasses and oxynitrides", "design": {"base": "Si", "second": "La", "second_percent": 20, "third": "Ca", "third_percent": 17, "fourth": null, "fourth_percent": 0, "nitrogen": 55}, "nominal_atomic_percent": {"Ca": 7.21, "La": 8.49, "N": 31.66, "O": 25.91, "Si": 26.73}, "method": "One cell of this glass, which learned potentials quenched from the melt and DFT then relaxed. One cell's values scatter about the glass's. Springs kept the hot anions from pairing. So fast a quench leaves more disorder than a real glass has, and the composition may really crystallise or unmix. VASP then calculated the cells in r²SCAN+rVV10 at one k-point, without spin. A cell counts as relaxed if no force is over 0.15 eV/Å. A learned potential proposes how the ions follow a strain or a field, and directions in which it slides are pinned. That can leave one cell's modulus a fifth too high. The moduli are Voigt's averages, an upper bound. Neighbours are counted within 1.32 times the cation's usual distance to its three nearest anions, and their means are over the cations. The mean bond length averages each kind of bond's median. The formation energy is from the elements' crystals and molecules, whose runs had their own cutoff and k-meshes, with no correction. The electrons' responses are plain r²SCAN's. The spectrum is of independent electrons on a finer mesh, with the empty bands raised by HSE06's shift. Tauc's line is fitted where α is 30,000 to 200,000 per cm, and no gap is given where it ends well below the cells' lowest transitions. The index is at 633 nm, from ε∞ in a finite field, with that spectrum's dispersion.", "check_against_measurements": {"summary": "Against measurements on dense films and bulk glasses of oxides and oxynitrides, this method's mean error, and its root-mean-square error in a change, were: density 1% low and 5% (45 cases); Young's modulus 18% low and 21% (29 cases); index 1% high and 3% (34 cases); dielectric constant κ 3% low and 37% (76 cases); Tauc gap 13% low and 23% (31 cases, and 1 with no value). Over amorphous materials of all sorts, they were 1% high and 2% for 50 bond lengths, and 1% high and 13% for 53 coordination numbers. No formation energy or thermal conductivity was compared.", "properties": {"density": {"bar": "met", "least_change_taken_as_resolved": "12%"}, "Young's modulus": {"bar": "missed, with an error in a change of 21% (23% among films), against a bar of 11% and 64% for predicting no change", "least_change_taken_as_resolved": "26%"}, "refractive index": {"bar": "missed, with an error in a change of 4.1% among films, against a bar of 3.5% and 19% for predicting no change", "least_change_taken_as_resolved": "7%"}, "dielectric constant κ": {"bar": "missed, with an error in a change of 37% (45% among films), against a bar of 15% and 90% for predicting no change", "least_change_taken_as_resolved": "57%"}, "Tauc gap": {"bar": "missed, with an error in a change of 23%, against a bar of 9% and 39% for predicting no change", "least_change_taken_as_resolved": "26%"}, "mean bond length": {"bar": "missed, with an error in a change of 2.7% among films, against a bar of 2% and 22% for predicting no change", "least_change_taken_as_resolved": "4%"}, "mean coordination number": {"bar": "missed, with an error in a change of 13% (15% among films), against a bar of 10% and 69% for predicting no change", "least_change_taken_as_resolved": "17%"}}}, "atoms_in_the_cell": {"Ca": 7, "La": 9, "N": 31, "O": 26, "Si": 26}, "density_g_per_cm3": 3.85, "youngs_modulus_gpa": 105.747, "mean_coordination": 4.952, "mean_bond_length_angstrom": 2.119, "formation_energy_ev_per_atom": -2.148, "bulk_modulus_gpa": 85.698, "shear_modulus_gpa": 40.85, "failures": [], "structure_from_the_learned_potential": {"cubic_cell_side_angstrom": 11.035, "positions_angstrom": {"Ca": [[3.772, 3.449, 3.907], [3.545, 8.116, 9.77], [6.738, 4.114, 1.667], [6.941, 0.356, 2.405], [3.665, 8.251, 2.152], [1.058, 1.352, 3.33], [9.228, 5.185, 10.567]], "La": [[9.616, 3.644, 6.992], [10.141, 0.367, 8.56], [1.888, 10.874, 0.422], [10.912, 7.905, 0.705], [5.552, 5.196, 8.211], [1.719, 4.731, 9.288], [7.077, 7.988, 2.58], [7.276, 9.611, 5.928], [1.066, 5.346, 2.628]], "N": [[2.833, 9.26, 7.935], [1.476, 7.881, 3.272], [9.444, 1.006, 2.851], [5.446, 8.874, 7.332], [7.516, 5.859, 4.021], [8.034, 7.475, 0.198], [0.948, 10.938, 6.711], [6.914, 0.866, 8.08], [0.238, 10.114, 1.927], [3.464, 7.772, 5.576], [8.56, 9.966, 1.199], [5.524, 9.457, 3.419], [4.979, 2.917, 8.656], [7.567, 1.039, 4.898], [10.373, 1.89, 5.348], [2.289, 1.939, 5.304], [6.972, 9.757, 9.809], [9.733, 9.566, 6.971], [2.649, 2.677, 10.251], [2.272, 5.645, 4.801], [2.679, 10.402, 3.084], [5.557, 6.489, 1.156], [5.161, 2.027, 6.13], [7.811, 7.908, 7.867], [4.942, 1.131, 3.624], [3.953, 10.549, 5.636], [0.686, 7.85, 5.983], [4.458, 3.895, 1.227], [6.337, 3.406, 3.939], [5.071, 5.295, 5.593], [9.702, 9.187, 9.757]], "O": [[9.705, 5.978, 5.728], [6.222, 0.849, 0.109], [6.978, 5.174, 10.284], [4.136, 0.449, 9.715], [10.328, 7.092, 8.185], [3.698, 5.716, 10.242], [0.195, 10.028, 4.49], [7.201, 3.526, 7.249], [8.726, 3.309, 0.873], [8.617, 8.187, 4.455], [9.926, 3.141, 9.596], [0.441, 5.127, 7.268], [0.333, 5.661, 0.094], [0.496, 2.385, 7.573], [2.064, 2.935, 2.018], [10.453, 1.116, 0.441], [4.379, 9.747, 0.511], [3.317, 5.732, 7.525], [3.068, 1.128, 7.719], [1.236, 0.015, 9.293], [9.977, 6.355, 3.023], [3.845, 1.226, 1.094], [8.416, 1.14, 10.199], [2.955, 6.115, 1.691], [1.889, 8.602, 0.146], [5.766, 7.405, 9.606]], "Si": [[3.58, 6.038, 5.919], [6.134, 2.266, 7.555], [6.058, 1.876, 4.658], [4.735, 0.213, 0.165], [9.124, 1.291, 4.412], [6.471, 8.565, 8.597], [4.161, 5.506, 0.789], [3.917, 9.096, 6.631], [2.086, 10.697, 7.967], [9.014, 6.603, 4.323], [3.661, 1.163, 6.05], [7.021, 0.431, 9.674], [1.202, 9.55, 3.248], [8.298, 9.127, 10.763], [3.731, 1.954, 9.141], [9.851, 10.986, 1.633], [3.258, 2.787, 0.847], [9.384, 2.281, 10.887], [6.359, 4.895, 4.664], [6.602, 6.655, 10.854], [1.941, 7.367, 4.834], [4.268, 10.595, 3.878], [0.86, 1.593, 6.188], [0.124, 9.521, 6.05], [10.917, 6.557, 6.752], [9.349, 8.425, 8.23]]}}, "structure_relaxed_by_dft": {"cubic_cell_side_angstrom": 11.03, "positions_angstrom": {"Ca": [[3.786, 3.458, 3.929], [3.525, 8.101, 9.761], [6.733, 4.095, 1.659], [6.928, 0.367, 2.424], [3.643, 8.248, 2.148], [1.017, 1.35, 3.355], [9.223, 5.182, 10.538]], "La": [[9.604, 3.652, 7.0], [10.143, 0.387, 8.548], [1.889, 10.918, 0.434], [10.936, 7.909, 0.694], [5.518, 5.187, 8.227], [1.696, 4.692, 9.265], [7.067, 8.005, 2.575], [7.267, 9.614, 5.93], [1.062, 5.311, 2.611]], "N": [[2.816, 9.243, 7.918], [1.471, 7.888, 3.259], [9.446, 1.035, 2.852], [5.43, 8.842, 7.325], [7.515, 5.856, 3.989], [8.016, 7.481, 0.211], [0.935, 10.945, 6.726], [6.95, 0.86, 8.059], [0.237, 10.133, 1.928], [3.461, 7.765, 5.553], [8.539, 9.983, 1.205], [5.527, 9.481, 3.41], [5.0, 2.892, 8.685], [7.566, 1.011, 4.894], [10.379, 1.898, 5.351], [2.299, 1.941, 5.309], [6.963, 9.75, 9.799], [9.716, 9.572, 6.966], [2.654, 2.642, 10.273], [2.268, 5.64, 4.78], [2.67, 10.411, 3.078], [5.532, 6.491, 1.166], [5.17, 2.015, 6.142], [7.803, 7.892, 7.877], [4.929, 1.14, 3.639], [3.937, 10.539, 5.628], [0.684, 7.857, 5.974], [4.438, 3.895, 1.286], [6.361, 3.384, 3.946], [5.063, 5.277, 5.56], [9.689, 9.192, 9.755]], "O": [[9.701, 5.982, 5.707], [6.235, 0.849, 0.104], [6.963, 5.173, 10.288], [4.134, 0.426, 9.723], [10.316, 7.096, 8.171], [3.707, 5.663, 10.227], [0.201, 10.041, 4.49], [7.198, 3.54, 7.25], [8.73, 3.325, 0.854], [8.612, 8.184, 4.447], [9.927, 3.139, 9.572], [0.435, 5.131, 7.257], [0.343, 5.649, 0.064], [0.516, 2.408, 7.581], [2.045, 2.9, 2.016], [10.452, 1.123, 0.441], [4.406, 9.721, 0.524], [3.324, 5.732, 7.504], [3.079, 1.116, 7.723], [1.245, 0.016, 9.301], [9.986, 6.34, 3.006], [3.877, 1.22, 1.109], [8.424, 1.141, 10.186], [2.918, 6.124, 1.651], [1.905, 8.631, 0.148], [5.75, 7.398, 9.608]], "Si": [[3.581, 6.033, 5.888], [6.144, 2.258, 7.565], [6.061, 1.866, 4.671], [4.751, 0.195, 0.174], [9.126, 1.298, 4.416], [6.459, 8.554, 8.598], [4.152, 5.493, 0.794], [3.906, 9.082, 6.619], [2.085, 10.689, 7.968], [9.012, 6.595, 4.299], [3.671, 1.162, 6.048], [7.03, 0.426, 9.661], [1.195, 9.553, 3.241], [8.29, 9.132, 10.765], [3.735, 1.937, 9.155], [9.84, 10.994, 1.637], [3.264, 2.774, 0.865], [9.386, 2.283, 10.87], [6.381, 4.881, 4.662], [6.586, 6.656, 10.867], [1.928, 7.362, 4.814], [4.253, 10.599, 3.87], [0.873, 1.607, 6.2], [0.118, 9.527, 6.052], [10.911, 6.564, 6.736], [9.341, 8.434, 8.23]]}}, "run_times": ["melt and quench on the learned potential PET-MAD-S 1.6 (with VASP's single points, to correct its pressure), 6 runs (99 to 104 atoms): 4,248 to 9,092 s each on 4 vCPUs (AMD EPYC, Intel Xeon).", "r²SCAN+rVV10 relaxation in VASP, 6 runs (99 to 104 atoms): 272 to 1,359 s each on 16 vCPUs (AMD EPYC, Intel Xeon).", "r²SCAN response to a field in VASP, 4 runs (99 to 104 atoms): 1,088 to 3,523 s each on 16 vCPUs (AMD EPYC, Intel Xeon).", "r²SCAN+rVV10 force constants in VASP, 4 runs (99 to 104 atoms): 584 to 2,561 s each on 16 vCPUs (AMD EPYC, Intel Xeon).", "r²SCAN+rVV10 elastic constants in VASP, 6 runs (99 to 104 atoms): 911 to 1,607 s each on 16 vCPUs (AMD EPYC, Intel Xeon).", "HSE06 levels in VASP, 4 runs (99 to 104 atoms): 122 to 262 s each on 16 vCPUs (AMD EPYC, Intel Xeon).", "r²SCAN optical spectrum in VASP, 4 runs (99 to 104 atoms): 705 to 1,059 s each on 16 vCPUs (AMD EPYC, Intel Xeon)."]}